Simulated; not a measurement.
{"formula": "Ag4HgGe2S7", "space_group": "Cc", "property": "surface energy and band edges", "of": {"face": "(0 0 1)", "terminations": ["Ag, with S at 0.62 Å beneath it as cut", "Ag, with S at 0.90 Å beneath it as cut"]}, "method": {"name": "r²SCAN on a slab", "program": "dft"}, "notes": ["The cut isn't flat, but goes round some atoms.", "The cut breaks 10.0 Ag–S (2.52 to 2.72 Å) and 1.7 Hg–S (2.72 Å) bonds per nm², for the two new faces together.", "The slab's two sides differ, so its energy and stress are their means, and any pair of numbers is in the order of the terminations.", "The slab is bare and stoichiometric. A learned potential (PET-OMat) chose its cut.", "The values leave out spin–orbit coupling.", "The remaining notes are on the crystal's structure and ground state.", "r²SCAN puts Cu's and Ag's filled d levels too high, so such a compound's gap is typically 0.6 to 1.1 eV too narrow, and can close."], "caution": "Some of these results are doubtful; see the notes after them.", "values": {"mean_surface_energy_J_per_m2": null, "ionisation_energy_eV": null, "electron_affinity_eV": null}, "structure": {"cell": {"a": 17.621, "b": 6.818, "c": 10.585, "beta": 92.79}, "sites": [["Ag", "4a", 0, 0.1067, 0], ["Ag", "4a", 0.0644, 0.2815, 0.3645], ["Ag", "4a", 0.2144, 0.3136, 0.0716], ["Ag", "4a", 0.2775, 0.1711, 0.4555], ["Hg", "4a", 0.4293, 0.1648, 0.186], ["Ge", "4a", 0.1385, 0.179, 0.7119], ["Ge", "4a", 0.3487, 0.3291, 0.7844], ["S", "4a", 0.0495, 0.3299, 0.8215], ["S", "4a", 0.1074, 0.1254, 0.1683], ["S", "4a", 0.1638, 0.3384, 0.5404], ["S", "4a", 0.2439, 0.1703, 0.8556], ["S", "4a", 0.3147, 0.3594, 0.2522], ["S", "4a", 0.3902, 0.1855, 0.6122], ["S", "4a", 0.4342, 0.2882, 0.9418]], "relaxed_in": "r²SCAN", "starting_structure": "a calculated one from the Materials Project", "slab": {"atoms": 56, "thickness_A": 21.1, "surface_cell": {"a": 6.82, "b": 9.45, "gamma": 111.2}}}, "ground_state": {"method": "r²SCAN", "program": "dft", "energy_above_hull_meV_per_atom": 3, "magnetic_order": "none"}, "notes_on_the_results": {"notes": ["As cut, the slab seems to have an electric field inside, from a polar cut or from charge that passes between its sides, and it wasn't relaxed. Another termination of this face needn't have one. Such a field tilts a slab's levels, and makes its energy depend on its thickness. So its figures are unreliable, and none is given as a value."], "on_the_method": {"known_error": "None applies, since it gives no value."}}, "run_times": {"this_property": ["The learned potential PET-OMat, first guess at the structure, which DFT may not use (28 atoms): 10 s on 4 vCPUs (AMD EPYC).", "The learned potential PET-OMat, screening and relaxations of candidate slabs, 7 runs: from 80 s (at most 128 atoms, 1 face) to 13 min (at most 128 atoms, 16 faces) on 16 vCPUs, summing to 32 min.", "r²SCAN single point, 45 runs: from 29 s (28 atoms, 54 k-points) to 16 min (168 atoms, 24 k-points, cell with vacuum) on 16 vCPUs (AMD EPYC), summing to 3.3 h.", "r²SCAN relaxation in a fixed cell, 4 runs (cell with vacuum): from 2.7 min (84 atoms, 4 k-points, 8 steps) to 13 min (140 atoms, 9 k-points, 11 steps) on 16 vCPUs (AMD EPYC), summing to 24 min.", "r²SCAN single point with band energies, 2 runs: 19 s (28 atoms, 30 k-points, bands at 1 k-point) and 15 min (140 atoms, 20 k-points, bands at 14 k-points, cell with vacuum) on 16 vCPUs (AMD EPYC).", "HSE06 single point with band energies (28 atoms, 30 k-points, bands at 3 k-points): 1.7 min on 32 vCPUs (AMD EPYC).", "HSE06 single point (84 atoms, 4 k-points, cell with vacuum): 3.6 h on 32 vCPUs (Intel Xeon).", "Together these used 186 vCPU-hours.", "These runs were for 12 cuts of its faces together."]}}